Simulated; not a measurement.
{"formula": "Lu2SiO5", "space_group": "P2_1/c", "property": "point defect", "of": {"defect": "As on Si's site"}, "method": {"name": "HSE06 supercell at one k-point, with the atoms held where r²SCAN left them after a search in PBEsol, and corrected for its size", "program": "VASP 6.6.1, with our DFT code for the band gap and the permittivities, and pydefect 0.10.1 for the correction"}, "notes": ["Charges from +1 to −1 were calculated, in a supercell of 128 atoms whose images lie 12.1 Å apart. There, at one mean-value k-point, away from Γ, VASP relaxed eleven defect structures with PBEsol, and then, with r²SCAN, the best at each charge that the defect held. A relaxation stops, often at its first step in the second functional, once it is predicted to gain under 4 meV more in the first or 8 meV in the second, and that gain is counted. One that runs out of steps may have up to 50 meV left. The size correction (after Kumagai and Oba) uses a static permittivity of 10.6 to 12.7 by axis.", "Only the nearest neighbours are listed, so longer bonds may be left out.", "The remaining notes are on the crystal's structure and ground state.", "A real form can lie above another if it is made at high pressure or temperature. DFT can also misrank two forms, as r²SCAN puts rutile above anatase, and hcp Co above bcc.", "The gap in r²SCAN is typically 20 to 30% too narrow, by our tests."], "caution": "Some of these results are doubtful; see the notes after them.", "values": {"host_band_gap_eV": 6.35, "stable_charges": [1, -1], "transition_levels": [{"charges": "+1/-1", "above_valence_band_eV": 3.78, "below_conduction_band_eV": 2.56}]}, "structure": {"cell": {"a": 9.044, "b": 6.636, "c": 6.609, "beta": 101.55}, "sites": [["Lu", "4e", 0.0328, 0.1187, 0.2296], ["Lu", "4e", 0.3557, 0.141, 0.0082], ["Si", "4e", 0.2978, 0.5966, 0.0002], ["O", "4e", 0.1081, 0.1216, 0.925], ["O", "4e", 0.1152, 0.6455, 0.9769], ["O", "4e", 0.2884, 0.0599, 0.3023], ["O", "4e", 0.3565, 0.0632, 0.6842], ["O", "4e", 0.3993, 0.704, 0.5031]], "relaxed_in": "r²SCAN", "starting_structure": "a measured one from the Crystallography Open Database"}, "ground_state": {"method": "r²SCAN", "program": "our DFT code", "energy_above_hull_meV_per_atom": 19, "magnetic_order": "none"}, "notes_on_the_results": {"notes": ["VASP then ran HSE06 on three of the defect's structures and on the perfect cell, with the atoms held. Those are the states that were stable in r²SCAN or might become so, and the hybrid hasn't tested any other charge. The valence-band top is the perfect cell's highest level, moved by r²SCAN's step from its k-point to the true top, and the gap of 6.3 eV is HSE06's by our DFT code.", "As the Fermi level rises through the gap, the defect's charge goes from +1 to −1. (+1/−1) lies 3.78 eV above the valence-band top and 2.56 eV below the conduction-band bottom. It takes more than one electron at once (negative U), and there the charge 0 lies 0.42 eV higher.", "Counting from the valence-band top, the study from r²SCAN's energies, in the same gap, has (+1/−1) at 3.67 eV.", "At a charge of +1, it has 4 O at 1.66 to 1.71 Å, where Si had 4 O at 1.61 to 1.66 Å. At a charge of −1, it has 3 O at 1.77 to 1.89 Å, where Si had 4 O at 1.61 to 1.66 Å (of which 1 O is now 2.39 Å away), and lies 0.5 Å off the site, and 2 O atoms have moved 0.6 to 0.7 Å off their sites.", "HSE06 often makes so wide a gap too narrow, by a few tenths of an eV or, in the widest, by over 2 eV, so levels may lie further from one edge or both than is given, and one just inside the true gap may be missed.", "The remaining notes are on the crystal's structure and ground state.", "The crystal lies 19 meV per atom above another structure of this formula, a measured one (COD 2300211) in space group C2/c."], "on_the_method": {"known_error": "Twenty donors' levels were 0.13 eV from measured ones on average, but the eight deeper than 0.1 eV were 0.3 off and the worst 1.2."}}, "run_times": {"this_property": ["Our DFT code, r²SCAN single point (32 atoms, 24 k-points): 24 s on 4 vCPUs (AMD EPYC).", "Our DFT code, HSE06 single point with band energies (32 atoms, 18 k-points, bands at 2 k-points): 2.9 min on 16 vCPUs (AMD EPYC).", "Our DFT code, r²SCAN single point with band energies (32 atoms, 54 k-points, bands at 4 k-points): 13 s on 16 vCPUs (AMD EPYC).", "Our DFT code, r²SCAN DFPT Γ-point phonons, permittivity and Born charges with their ground state (32 atoms, 24 k-points, further k-points of its own for the field's response): 2.2 min on 16 vCPUs (AMD EPYC).", "pydefect, finite-size charge corrections, 12 runs: 2 to 7 s each on 4 vCPUs, summing to 31 s.", "Its runs, timed or not, include those on the perfect crystal, and the semilocal search for the defect's structures."]}}